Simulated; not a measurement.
{"formula": "KCaCrBr6", "space_group": "P-31c", "property": "band gap", "method": {"name": "HSE06, without phonons or spin–orbit coupling", "program": "dft", "known_error": "In our tests on 44 magnetic insulators of 3d metals, HSE06 missed the measured gap, mostly an edge of absorption, by 0.7 eV on average, and was usually too wide."}, "notes": ["Excitations within a partly filled d shell can absorb light far below this gap.", "The remaining notes are on the crystal's structure and ground state.", "r²SCAN+U+rVV10 can choose the wrong magnetic order, or give one to a crystal that really has none."], "caution": "The crystal's structure or ground state is in some doubt; see the notes after the results.", "values": {"band_gap_eV": 3.33, "gap_type": "direct", "valence_top_at": "M", "conduction_bottom_at": "M", "least_direct_gap_eV": 3.33, "sizes_of_the_largest_moments_within_atomic_spheres_μB": {"Cr": 2.94}}, "structure": {"cell": {"a": 7.069, "c": 13.446}, "sites": [["K", "2b", 0, 0, 0], ["Ca", "2c", "1/3", "2/3", 0.25], ["Cr", "2d", "2/3", "1/3", 0.25], ["Br", "12i", 0.0368, 0.3859, 0.6388]], "relaxed_in": "r²SCAN+U+rVV10 (U = 1 eV on Cr)", "starting_structure": "a calculated one from the Alexandria database"}, "ground_state": {"method": "r²SCAN+U+rVV10", "program": "dft", "energy_above_hull_meV_per_atom": 46, "band_gap_eV": 2.38, "magnetic_order": "ferromagnetic", "kind_of_order_is_decided_in_this_method": false}, "notes_on_the_results": {"notes": ["Both edges belong to the majority spin.", "The remaining notes are on the crystal's structure and ground state.", "The magnetic order is undecided, since the lowest states are too close to rank with confidence. The spins lie 7.1 Å or more apart and hardly couple, so they would be paramagnetic at all but the lowest temperatures."]}, "run_times": {"this_property": ["HSE06 single point with band energies (18 atoms, 18 k-points, bands at 3 k-points, spin-polarised): 84 s on 16 vCPUs (Intel Xeon)."]}}